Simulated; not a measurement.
{"formula": "La2AgInSe5", "space_group": "Cmc2_1", "property": "effective masses", "method": {"name": "r²SCAN+rVV10 without spin–orbit coupling or phonons, as the bare bands' conductivity masses, averaged over each edge's carriers at 300 K", "program": "The DFT code and BoltzTraP2 26.3.1", "known_error": "In our tests against HSE06 with spin–orbit coupling, r²SCAN's mean masses were 8% off for the electrons of 12 semiconductors and 13% off for the holes of nine, which were mostly too light."}, "notes": ["A carrier's mass is the harmonic mean over directions.", "The distance to the next band is the least at one k-point, among the states within 0.1 eV of the edge.", "Spin–orbit coupling on its heavy atoms can change the masses markedly.", "Coordinates of k are in the reciprocal axes of the conventional cell.", "The remaining notes are on the crystal's structure and ground state.", "r²SCAN+rVV10 puts Cu's and Ag's filled d levels too high, so such a compound's gap is typically 0.6 to 1.1 eV too narrow, and can close."], "caution": "Some of these results are doubtful; see the notes after them.", "values": {"electron_mass_mₑ": 0.35, "electron_masses_by_direction_mₑ": {"along a": 0.26, "along c": 0.36, "along b": 0.5}, "electron_density_of_states_mass_mₑ": 0.34, "effective_density_of_conduction_states_at_300_K_per_cm3": 5e+18, "conduction_bottom_at": "Γ", "distance_to_the_next_conduction_band_eV": 0.34, "hole_mass_mₑ": 1.2, "hole_masses_by_direction_mₑ": {"along c": 0.9, "along b": 1.3, "along a": 1.7}, "hole_density_of_states_mass_mₑ": 2.2, "effective_density_of_valence_states_at_300_K_per_cm3": 8.4e+19, "valence_top_at": "Γ", "distance_to_the_next_valence_band_eV": 0.01}, "structure": {"cell": {"a": 4.212, "b": 18.125, "c": 11.885}, "sites": [["Ag", "4a", 0, 0.2256, 0], ["La", "4a", 0, 0.1151, 0.2939], ["La", "4a", 0, 0.1272, 0.6722], ["In", "4a", 0, 0.4095, 0.469], ["Se", "4a", 0, 0.031, 0.0597], ["Se", "4a", 0, 0.2966, 0.3279], ["Se", "4a", 0, 0.3048, 0.6509], ["Se", "4a", 0, 0.3682, 0.9857], ["Se", "4a", 0, 0.486, 0.2734]], "relaxed_in": "r²SCAN+rVV10", "starting_structure": "a calculated one from the Alexandria database"}, "ground_state": {"method": "r²SCAN+rVV10", "program": "dft", "energy_above_hull_meV_per_atom": 31, "magnetic_order": "none"}, "notes_on_the_results": {"notes": ["HSE06 puts the valence top near k = (0.22, 1, 0), so the holes' masses may differ from these.", "The remaining notes are on the crystal's structure and ground state.", "The crystal lies 31 meV per atom above another structure of this formula, one built by analogy with a form of La₂CuInSe₅, in space group Pnma."]}, "run_times": {"this_property": ["r²SCAN+rVV10 single point with band energies, 6 runs (18 atoms, 24 k-points): from 15 s (bands at 28 k-points) to 1.7 min (bands at 320 k-points) on 16 vCPUs, summing to 5.9 min.", "BoltzTraP2, band interpolation and Boltzmann transport (18 atoms, 7 bands, 487 irreducible k-points): 10 s on 4 vCPUs (Intel Xeon).", "Together these used 95 vCPU-minutes."]}}